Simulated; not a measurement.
{"series": "The residual resistivity of TiSi2 (C54) with Si on sites of Ti", "what_changes": "their number", "about": "These values are gathered from the members' own records, and the series may have further members that aren't given here. A pair of members is compared in the methods that have both. The methods disagree on it if two put it in opposite orders, each by more than any stated margin, and it's otherwise too close to tell if one is within that margin. Signs are counted likewise. A percentage is null where the mean size is within the margin. Agreement between methods doesn't show that they're right.", "quantities": [{"quantity": "the residual resistivity, in µΩ·cm", "methods_and_checks": ["The Kubo–Greenwood formula on plane-wave DFT in VASP, with our own extrapolation from an added scattering rate η to none, in three random supercells of about 200 sites, with their atoms at rest after relaxations by a learned potential and then PBEsol. The cells' scatter leaves a value unsure by several per cent or more, in all the methods alike, so close members' order is unsure. We didn't calculate whether a crystal would hold so much disorder. We compared about 680 of our results with about 3 defects for each 100 sites, in PBEsol, with the dilute limit by another method and program, which they needn't match exactly. In hosts with ample carriers, about 530 defects with no spin gave a median of 0.99 times that limit, with four fifths between 0.78 and 1.22 times, and all between 0.3 and 2.5. Another 70 weak scatterers, whose limit is under 5 µΩ·cm, gave 0.8 to 2.3 times, and 34 that were run with spin 0.2 to 1.9. In semimetals and other hosts with few carriers, 46 gave 0.1 to 3.3 times. That leaves out the cases that we call unresolved and ten whose guests lay in another place, and no larger amount was compared. The functionals share these errors, so their spread is no bound on them. This method narrowly passed its lab check on crystals. r²SCAN (or PBEsol, for three with moments) was off by a factor of 1.32 on average, where our limit for passing is 1.35, against the measured residual resistivities of 21 crystals with 2 to 26% of vacancies or solutes. It gave 0.6 to 1.3 times the measured value, but 3.5 times for one nitride whose perfect crystal is unstable. It put in the right order all ten pairs that differ only in amount, and whose measured values differ by over 20%. None had interstitials or exchanged atoms, and none was of NiAl, TiN, Ru, Mo, Rh or Ir."], "members": [{"member": "2.9 for each 100 of all its sites, which is 9% of its Ti sites", "r²SCAN": 55.2, "PBEsol": 57.2, "LDA": 58.7}, {"member": "6.2 for each 100 of all its sites, which is 19% of its Ti sites", "note": "In the relaxation up to 11 of a cell's atoms on sites moved by over 0.6 Å, so many of its defects may have changed their form, and the name says only how they began.", "r²SCAN": 102.0, "PBEsol": 102.0, "LDA": 103.0}, {"member": "11.9 for each 100 of all its sites, which is 36% of its Ti sites", "note": "In the relaxation up to 19% of a cell's atoms on sites moved by over 0.6 Å, so the lattice has partly rebuilt itself, and the name says only how it began. A cell changed its shape by 4%, which a film's surroundings might not allow. A relaxation stopped early, with forces of up to 0.12 eV/Å and pressures of up to 0.1 GPa.", "r²SCAN": 125.0, "PBEsol": 122.0, "LDA": 123.0}], "agreement": {"margin": 2.0, "all methods": {"on_each_member's_sign": {"agree": 3, "disagree": 0}, "on_each_pair's_order": {"agree": 3, "disagree": 0}}, "PBEsol against r²SCAN": {"on_each_member's_sign": {"agree": 3, "disagree": 0}, "on_each_pair's_order": {"agree": 3, "disagree": 0}, "mean_difference": -0.333, "mean_absolute_difference_as_percent_of_the_mean_size": 1.8, "mean_absolute_difference_in_changes_between_members_as_percent_of_their_mean_size": 7.2}, "LDA against r²SCAN": {"on_each_member's_sign": {"agree": 3, "disagree": 0}, "on_each_pair's_order": {"agree": 3, "disagree": 0}, "mean_difference": 0.833, "mean_absolute_difference_as_percent_of_the_mean_size": 2.3, "mean_absolute_difference_in_changes_between_members_as_percent_of_their_mean_size": 7.9}}}]}